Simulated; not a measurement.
{"formula": "Ag4Au7Al", "space_group": "P-3m1", "property": "Bader charges", "method": {"name": "r²SCAN, with Bader's analysis of the density", "program": "our DFT code", "known_error": "In our tests on over 100 crystals, our DFT code's and VASP's mean charges of an element differed by 0.01 e in the median, and by about 0.3 e at most, in perchlorates, where our DFT code's match a calculation with all the electrons."}, "notes": ["Sites are numbered by element in the order of the structure's list, and are given only where an element's atoms differ by 0.05 e or more.", "A Bader charge is not an oxidation state: in a salt it's usually smaller, and in an alloy it also counts how the atoms share the space.", "Our own script averages the atoms' charges, and gives any maximum of the density on a bond between two like atoms of a non-metal or metalloid to those atoms.", "Electrons between the atoms, as in an electride, count as an atom's unless the density has a maximum there.", "The values leave out spin–orbit coupling."], "structure": {"cell": {"a": 2.938, "c": 27.701}, "sites": [["Ag", "2d", "1/3", "2/3", 0.0848], ["Ag", "2d", "1/3", "2/3", 0.3399], ["Au", "1a", 0, 0, 0], ["Au", "2c", 0, 0, 0.2554], ["Au", "2d", "1/3", "2/3", 0.5739], ["Au", "2d", "1/3", "2/3", 0.8312], ["Al", "1b", 0, 0, 0.5]], "relaxed_in": "r²SCAN", "starting_structure": "a calculated one from the Alexandria database"}, "values": {"mean_charges_e": {"Ag": 0.16, "Au": -0.35, "Al": 1.8}, "charges_of_unlike_sites_e": {"Au1": -0.17, "Au2": -0.1, "Au3": -0.95, "Au4": -0.09}, "mean_basin_volumes_Å3": {"Ag": 16.3, "Au": 19.3, "Al": 7.0}}, "ground_state": {"method": "r²SCAN", "program": "our DFT code", "energy_above_hull_meV_per_atom": 53, "magnetic_order": "none"}, "run_times": {"this_property": ["Our DFT code, r²SCAN single point with Bader charges (12 atoms, 576 k-points): 84 s on 4 vCPUs (Intel Xeon)."]}}